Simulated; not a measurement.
{"formula": "PbYbCuSe3", "space_group": "Cmcm", "property": "magnetic moments under pressure", "method": {"name": "r²SCAN, from cells of slightly less and more volume with the shape and atoms relaxed, at 0 K", "program": "dft", "known_error": "In our tests of r²SCAN on three strongly magnetic metals, the net moment's fall with pressure was within 12% of the measured one in two of them, but three times too small in YFe₂, and in 29 crystals whose d ln m/d ln V was 1 or more, another meta-GGA found no magnetic order in half, and typically differed by a factor of two in the rest."}, "notes": ["The values leave out spin–orbit coupling.", "The remaining notes are on the crystal's structure and ground state.", "r²SCAN binds trivalent Yb too weakly, by about 0.6 eV for each Yb atom beyond its usual error, and divalent YbCl₂ by 0.4, in our tests against measurement. It also puts Yb's filled 4f levels too high, which narrows the gap of a compound of divalent Yb or closes it.", "r²SCAN can give a metal moments that are too large, or that the real one lacks, and can choose the wrong order."], "caution": "Some of these results are doubtful; see the notes after them.", "values": {"log_moment_slope_with_log_volume": -0.1, "hydrostatic_bulk_modulus_GPa": 43.3}, "structure": {"cell": {"a": 4.014, "b": 13.619, "c": 10.598}, "sites": [["Pb", "4c", 0, 0.2403, 0.25], ["Yb", "4a", 0, 0, 0], ["Cu", "4c", 0, 0.5283, 0.25], ["Se", "4c", 0, 0.9232, 0.25], ["Se", "8f", 0, 0.3608, 0.5691]], "relaxed_in": "r²SCAN", "starting_structure": "a calculated one from the Materials Project"}, "ground_state": {"method": "r²SCAN", "program": "dft", "energy_above_hull_meV_per_atom": 13, "magnetic_order": "antiferromagnetic"}, "notes_on_the_results": {"notes": ["With 2% less and more volume (steps of 0.02 in ln V), and the shape and atoms relaxed, in the same magnetic order, the pressure changes by +0.98 and −0.76 GPa, which is a bulk modulus of 43.3 GPa. Each 1% of volume changes a by 0.26%, b by 0.40% and c by 0.34%.", "The integral of the spin density's size, which is 0.12 μB per atom, changes by +0.36% when squeezed and by −0.02% when stretched, so d ln m/d ln V is −0.10.", "Its elastic constants didn't settle whether the structure is mechanically stable, and these results are for it with its symmetry kept.", "The remaining notes are on the crystal's structure and ground state.", "In its magnetic order, a distortion shifts atoms by up to 0.04 Å, which is averaged out in the structure that is given.", "With an open 4f shell on Yb, the crystal may really have a gap: in our tests r²SCAN left none in NaYbS₂, to which HSE06 gave 2.2 eV.", "Spin–orbit coupling takes the ground state's density of states at the Fermi level from 0.57 to 0.70 per eV per atom."]}, "run_times": {"this_property": ["r²SCAN relaxation in a fixed cell, 9 runs (24 atoms, 144 k-points, spin-polarised): from 16 min (6 steps) to 32 min (12 steps) on 16 vCPUs, summing to 3.7 h."]}}